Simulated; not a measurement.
{"formula": "Sr3Pd2Zn", "space_group": "Pnma", "property": "relaxed structure and formation energy", "method": {"name": "r²SCAN", "program": "dft", "known_error": "On alloys and other crystals with few anions or none in our tests, it missed measured formation enthalpies by 0.05 eV per atom and volumes by 1.5% on average. Its competing phases and elements may have used any of our builds. Put on one zero, their energies agreed within 0.13 meV per atom in nine of ten, but about one magnetic run in fifty ended in another state."}, "notes": ["A learned potential took the relaxation's first steps, and DFT finished it. No distortion of lower symmetry was looked for, except any that an order of spins or orbitals brings, so the crystal may be unstable against one.", "The hull is built from a list of measured and predicted phases of these elements, in the same method. Most of those were relaxed by a learned potential and then loosely by DFT, which in a few left the potential's cell as it was.", "In our tests the cohesive energies of 22 transition metals missed by 0.4 eV per atom on average, and a compound carries its elements' errors in proportion.", "The states at the Fermi level are averaged over about 0.1 eV.", "A label such as Sr1 counts that element's sites, in the structure's order.", "The formation energy is relative to fcc Sr (ferromagnetic in r²SCAN, unlike the real metal; the moments lower that metal by about 8 meV per Sr atom), fcc Pd (ferromagnetic in r²SCAN, unlike the real metal; the moments lower that metal by about 10 meV per Pd atom) and hcp Zn.", "Our list of phases has no other structure of this formula, so none was compared."], "values": {"formation_energy_eV_per_atom": -0.513, "energy_above_hull_meV_per_atom": 10, "cohesive_energy_eV_per_atom": 3.02, "band_gap_eV": 0.0, "states_at_fermi_level_per_eV_per_atom": 0.51, "unenhanced_sommerfeld_coefficient_mJ_per_K2_per_mol_of_atoms": 1.21, "density_g_per_cm3": 5.18, "volume_Å3_per_atom": 28.92, "magnetic_order": "none", "dimensions_of_bonding": 3, "is_polar": false, "nearest_neighbours_Å": {"Pd–Zn": 2.55, "Sr–Pd": 3.12, "Sr–Zn": 3.18}, "neighbours": {"Sr1": "1 Zn at 3.24 Å, 5 Pd (2 at 3.30, 2 at 3.36 and 1 at 3.49 Å) and 5 Sr (1 at 4.00, 2 at 4.02 and 2 at 4.08 Å)", "Sr2": "4 Pd (2 at 3.12, 1 at 3.28 and 1 at 3.33 Å), 2 Zn at 3.18 Å and 5 Sr (1 at 3.88, 2 at 3.98 and 2 at 4.02 Å)", "Sr3": "5 Pd (1 at 3.20, 2 at 3.27 and 2 at 3.35 Å), 3 Zn (1 at 3.22 and 2 at 3.26 Å) and 6 Sr (1 at 3.88, 2 at 3.98 and 3 at 4.00 Å)", "Pd1": "1 Zn at 2.58 Å and 7 Sr at 3.12 to 3.49 Å", "Pd2": "2 Zn at 2.55 Å (120° apart) and 7 Sr at 3.20 to 3.36 Å", "Zn": "3 Pd (2 at 2.55 and 1 at 2.58 Å) and 6 Sr at 3.18 to 3.26 Å"}, "lowest_mixture_of_other_formulas": [{"formula": "Sr2PdZn", "space_group": "Amm2", "share_of_atoms": 0.444, "formation_energy_eV_per_atom": -0.461, "structure_is_from": "our own calculations"}, {"formula": "Sr3Pd2", "space_group": "R-3", "share_of_atoms": 0.278, "formation_energy_eV_per_atom": -0.538, "structure_is_by_analogy": true}, {"formula": "Sr2Pd2Zn", "space_group": "Immm", "share_of_atoms": 0.278, "formation_energy_eV_per_atom": -0.606, "structure_is_from": "OQMD"}], "energy_above_that_mixture_meV_per_atom": 10}, "structure": {"cell": {"a": 12.391, "b": 4.416, "c": 12.683}, "sites": [["Sr", "4c", 0.0622, 0.25, 0.1208], ["Sr", "4c", 0.1984, 0.25, 0.8074], ["Sr", "4c", 0.3786, 0.25, 0.0573], ["Pd", "4c", 0.3005, 0.25, 0.4817], ["Pd", "4c", 0.4627, 0.25, 0.8185], ["Zn", "4c", 0.1274, 0.25, 0.3684]], "relaxed_in": "r²SCAN", "before_relaxation": {"source": "a calculated one from the Alexandria database", "space_group": "Pnma", "cell": {"a": 12.475, "b": 4.454, "c": 12.66}, "sites": [["Sr", "4c", 0.0599, 0.25, 0.1211], ["Sr", "4c", 0.1999, 0.25, 0.8069], ["Sr", "4c", 0.3777, 0.25, 0.0585], ["Pd", "4c", 0.3027, 0.25, 0.485], ["Pd", "4c", 0.4655, 0.25, 0.8183], ["Zn", "4c", 0.1272, 0.25, 0.3699]]}}, "notes_on_the_results": {"notes": ["The relaxed crystal is itself among the listed phases, one from Alexandria.", "No lower state came from starting with parallel spins."]}, "run_times": {"relaxation_and_ground_state": ["The learned potential PET-MAD, first guess at the structure, which DFT may not use (24 atoms): 13 s on 4 vCPUs (Intel Xeon).", "r²SCAN single point, 2 runs (24 atoms): 42 s (48 k-points, light settings) and 81 s (12 k-points, spin-polarised) on 4 vCPUs (AMD EPYC).", "r²SCAN single point, 3 runs (24 atoms): from 40 s (126 k-points) to 52 s (48 k-points, spin-polarised, light settings) on 16 vCPUs (Intel Xeon), summing to 2.2 min.", "r²SCAN relaxation (24 atoms, 81 k-points, 4 steps): 23 s on 16 vCPUs (AMD EPYC).", "r²SCAN single point with band energies (24 atoms, 84 k-points, bands at 74 k-points): 33 s on 16 vCPUs (AMD EPYC).", "Together these used 60 vCPU-minutes."]}}